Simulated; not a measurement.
{"formula": "FeO", "space_group": "C2/m", "property": "the gap and the moments in a hybrid functional", "method": {"name": "a hybrid functional, starting from the crystal as relaxed in r²SCAN+U (U = 2.5 eV on Fe)", "program": "dft", "settings": {"hybrid": "r2SCANh"}, "run_in": "r²SCANh", "as_run": ["The DFT code calculated the crystal as relaxed in r²SCAN+U, with no atom moved and in its magnetic order, in r²SCANh, which has 10% exact exchange at every range, with the rest of exchange and correlation from r²SCAN."], "in_general": "Bands and any moments are made self-consistent in the hybrid from the ground state's magnetic order, with atoms held and without spin–orbit coupling. The less a crystal screens, the more exact exchange it needs. In our tests against 125 nonmagnetic solids' measured gaps, HSE06 was mostly nearer where PBE0 gave under 5 eV, which averaged 0.5 too wide. PBE0 was nearer above. Beyond 6.5 eV both fell short. The DFT code gives the levels and the moments, and our own scripts find the band edges among them.", "caveats": ["Real wüstite lacks some of its Fe. This is ideal FeO, starting from the slightly rhombohedral cell that was measured at 10 K."]}, "notes": ["The DFT code calculated the crystal as relaxed in r²SCAN+U, with no atom moved and in its magnetic order, in r²SCANh, which has 10% exact exchange at every range, with the rest of exchange and correlation from r²SCAN."], "structure": {"cell": {"a": 5.113, "b": 3.202, "c": 3.185, "beta": 127.23}, "sites": [["Fe", "2a", 0, 0, 0], ["O", "2d", 0, 0.5, 0.5]], "relaxed_in": "r²SCAN+U (U = 2.5 eV on Fe)", "starting_structure": "a measured one from the Crystallography Open Database"}, "values": {"band_gap_by_r²SCANh_in_eV": 1.66}, "notes_on_the_results": {"notes": ["Band gap (r²SCANh): 1.66 eV, indirect. The least direct gap is 2.01 eV. That is in the zone of the magnetic cell, which is twice as large as the crystal's primitive cell and folds its bands. r²SCAN+U's own gap is 1.77 eV, and its least direct gap is 2.14 eV.", "Moments in r²SCANh: Fe 3.36 (3.37 before) μB, with a net moment of 0.00 μB per formula unit."]}, "run_times": {"this_calculation": ["r²SCANh single point with band energies, 2 runs (4 atoms, 196 k-points, bands at 3 k-points, spin-polarised): 42 s to 2.6 min each on 16 vCPUs (Intel Xeon).", "PBEsol+U single point, 2 runs (4 atoms, 64 k-points, spin-polarised): 6 to 7 s each on 4 vCPUs (Intel Xeon).", "PBEsol+U search for the lowest filling of the orbitals (4 atoms, 64 k-points, spin-polarised, light settings): 7 s on 4 vCPUs (Intel Xeon).", "Together these used 54 vCPU-minutes."]}}